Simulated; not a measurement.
{"formula": "In2BP3O12", "space_group": "P6_3/m", "property": "relaxed structure and ground state", "method": {"name": "optB86b-vdW", "program": "VASP 6.6.1", "in_general": "The crystal is relaxed with density functional theory in VASP, a plane-wave PAW code, using optB86b-vdW, a nonlocal van der Waals functional, with spin. DFT starts from a learned potential's guess (PET-MAD or PET-OMat) where that lies near the starting structure, and from the starting structure too where the guess goes far. A few collinear magnetic orders are tried wherever a moment survives, and the relaxation keeps the starting symmetry unless such an order lowers it. All this is at 0 K, for perfectly ordered crystals, without zero-point energy, spin–orbit coupling or a Hubbard U. VASP gives the energies, forces and stresses, and our own optimiser moves the atoms and the cell, with the stress corrected for the finite cutoff."}, "structure": {"cell": {"a": 8.187, "c": 7.818}, "sites": [["In", "4f", "1/3", "2/3", 0.0441], ["B", "2a", 0, 0, 0.25], ["P", "6h", 0.3496, 0.0426, 0.25], ["O", "6h", 0.0674, 0.1906, 0.25], ["O", "6h", 0.1206, 0.5162, 0.25], ["O", "12i", 0.156, 0.7412, 0.5853]], "relaxed_in": "optB86b-vdW", "starting_structure": "a measured one from the Crystallography Open Database", "before_relaxation": {"space_group": "P6_3/m", "cell": {"a": 8.17, "c": 7.737}, "sites": [["In", "4f", "1/3", "2/3", 0.0442], ["B", "2a", 0, 0, 0.25], ["P", "6h", 0.3506, 0.0417, 0.25], ["O", "6h", 0.0611, 0.188, 0.25], ["O", "6h", 0.1251, 0.5137, 0.25], ["O", "12i", 0.1539, 0.7338, 0.5866]]}}, "values": {"volume_Å3_per_atom": 12.61, "density_g_per_cm3": 3.84, "formation_energy_eV_per_atom": -2.196, "band_gap_eV": 4.01, "least_direct_gap_eV": 4.01, "magnetic_order": "none"}, "measured": ["Measured at an unlisted temperature: a = 8.170 Å and c = 7.737 Å (Zhang et al., Journal of Solid State Chemistry, 2010; COD 1563587). The relaxed volume is 1.5% larger. In the measured cell, the relaxed fractional coordinates put every atom within 0.06 Å of its measured place."], "notes_on_the_results": {"notes": ["Relaxed In₂BP₃O₁₂: space group P6_3/m, 36 atoms in the primitive cell, 12.61 Å³ per atom, 3.84 g/cm³", "Neighbours: In has 6 O (3 at 2.09 and 3 at 2.24 Å) [InO₆ octahedron, angles 74 to 99°]. B has 3 O at 1.37 Å. P has 4 O (2 at 1.52, 1 at 1.56 and 1 at 1.60 Å). O1 has 1 B at 1.37 Å and 1 P at 1.60 Å (B–O–P 131°). O2 has 1 P at 1.56 Å and 2 In at 2.24 Å. O3 has 1 P at 1.52 Å and 1 In at 2.09 Å (P–O–In 139°). The shortest In–In distance is 3.22 Å.", "Formation energy: −2.196 eV per atom, from tetragonal In (space group I4/mmm), α-rhombohedral B (space group R-3m), black P (space group Cmce; measured enthalpies usually start from red P or else from white P, which lies higher) and O₂ molecules.", "Magnetism: no moments survive from a start with parallel spins.", "Band gap (optB86b-vdW): 4.01 eV, direct, at Γ."]}, "run_times": {"this_calculation": ["The learned potential PET-MAD, first guess at the structure, which DFT may not use (36 atoms): 11 s on 4 vCPUs (AMD EPYC).", "VASP, optB86b-vdW single point, 2 runs (36 atoms): 3.9 min (3×3×3 k-mesh, spin-polarised, light settings) and 4.4 min (4×4×4 k-mesh) on 32 vCPUs (AMD EPYC).", "The learned potential PET-OMat, finite-difference Hessian to precondition DFT's relaxation (36 atoms): 15 s on 4 vCPUs (AMD EPYC).", "VASP, optB86b-vdW relaxation (36 atoms, 3×3×3 k-mesh, 4 steps): 6.5 min on 32 vCPUs (AMD EPYC).", "VASP, optB86b-vdW single point with band energies (36 atoms, 3×3×3 k-mesh, bands at 51 k-points): 13 min on 32 vCPUs (AMD EPYC).", "Together these used 15 vCPU-hours."]}}